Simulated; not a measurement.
{"material": "amorphous Ge₃₇Se₆₃", "family": "infrared chalcogenide glasses", "design": {"base": "Ge", "second": "Se", "second_percent": 63, "third": null, "third_percent": 0, "fourth": null, "fourth_percent": 0}, "nominal_atomic_percent": {"Ge": 37.0, "Se": 63.0}, "method": "One cell of this glass, which learned potentials quenched from the melt and DFT then relaxed. One cell's values scatter about the glass's. The melts were cooled under a load, which was chosen to bring six trial glasses near their measured densities. So fast a quench leaves more disorder than a real glass has, and the composition may really crystallise or unmix. VASP then calculated the cells in r²SCAN+rVV10 at one k-point, without spin. A cell counts as relaxed if no force is over 0.15 eV/Å. A learned potential proposes how the ions follow a strain or a field, and directions in which it slides are pinned. That can leave one cell's modulus a fifth too high. The moduli are Voigt's averages, an upper bound. Neighbours are counted within 0.4 Å of the sum of their covalent radii but not across four-membered rings, and their means are over the atoms. The mean bond length averages each kind of bond's median. The formation energy is from the elements' crystals and molecules, whose runs had their own cutoff and k-meshes, with no correction. The electrons' responses are plain r²SCAN's. The spectrum is of independent electrons on a finer mesh, with the empty bands raised by HSE06's shift. Tauc's line is fitted where α is 100,000 to 400,000 per cm. The index is at 1550 nm, from that spectrum alone. The index leaves out the defects' absorption, below the Tauc gap or under 0.25 eV in r²SCAN. A nearly gapless cell's index can be a fifth from the others'.", "check_against_measurements": {"summary": "Against measurements on chalcogenide films and glasses, this method's mean error, and its root-mean-square error in a change, were: density 3% low and 4% (32 cases, and 1 with no value); Young's modulus 14% low and 20% (32 cases); index 7% high and 11% (18 cases); dielectric constant κ 4% high and 24% (8 cases, and 2 with no value); Tauc gap 22% low and 29% (27 cases). Over amorphous materials of all sorts, they were 1% high and 2% for 50 bond lengths, and 1% high and 13% for 53 coordination numbers. Between like materials the Tauc gap did no better than predicting no change. There were too few cases to judge dielectric constant κ. No formation energy or thermal conductivity was compared.", "properties": {"density": {"bar": "met", "least_change_taken_as_resolved": "10%"}, "Young's modulus": {"bar": "missed, with an error in a change of 20%, against a bar of 13% and 44% for predicting no change", "least_change_taken_as_resolved": "22%"}, "refractive index": {"bar": "missed, with an error in a change of 11%, against a bar of 3.5% and 22% for predicting no change", "least_change_taken_as_resolved": "13%"}, "mean bond length": {"bar": "missed, with an error in a change of 2.7% among films, against a bar of 2% and 22% for predicting no change", "least_change_taken_as_resolved": "4%"}, "mean coordination number": {"bar": "missed, with an error in a change of 13% (15% among films), against a bar of 10% and 69% for predicting no change", "least_change_taken_as_resolved": "17%"}}, "failed": {"Tauc gap, between like materials": "an error in a change of 29%, against a bar of 9% and 24% for predicting no change"}}, "atoms_in_the_cell": {"Ge": 37, "Se": 63}, "density_g_per_cm3": 4.385, "youngs_modulus_gpa": 19.721, "mean_coordination": 2.72, "mean_bond_length_angstrom": 2.395, "formation_energy_ev_per_atom": -0.186, "static_dielectric_constant": 11.63, "refractive_index": 2.712, "tauc_gap_ev": 1.225, "bulk_modulus_gpa": 15.224, "shear_modulus_gpa": 7.679, "electronic_dielectric_constant": 6.987, "hse06_gap_between_levels_at_gamma_ev": 1.244, "failures": [], "structure_from_the_learned_potential": {"cubic_cell_side_angstrom": 14.178, "positions_angstrom": {"Ge": [[14.144, 10.66, 1.424], [0.561, 6.981, 2.056], [3.156, 0.917, 5.037], [7.683, 8.336, 13.541], [2.239, 11.543, 12.91], [13.115, 4.641, 3.157], [10.201, 10.6, 9.601], [0.715, 6.051, 8.074], [13.999, 13.804, 12.165], [5.212, 11.178, 7.216], [9.702, 5.597, 3.252], [6.3, 9.557, 4.274], [2.467, 8.204, 14.128], [10.948, 12.0, 3.062], [6.04, 1.83, 0.887], [7.615, 4.018, 2.937], [12.11, 2.641, 13.366], [11.203, 4.948, 10.532], [2.178, 9.135, 7.73], [2.932, 0.672, 13.686], [5.175, 2.799, 11.777], [5.024, 5.628, 13.835], [1.983, 12.496, 7.226], [3.522, 4.701, 9.706], [14.09, 13.019, 4.076], [8.203, 4.909, 6.449], [5.581, 7.423, 7.1], [12.777, 8.393, 9.064], [12.333, 11.114, 6.673], [7.573, 10.809, 1.828], [6.147, 1.56, 6.571], [11.432, 5.646, 14.168], [9.383, 1.842, 8.344], [10.367, 8.283, 12.165], [1.415, 4.08, 5.834], [12.811, 1.67, 10.145], [7.71, 13.288, 8.738]], "Se": [[7.933, 7.256, 6.705], [4.267, 0.347, 1.476], [8.282, 8.917, 3.099], [10.045, 4.011, 12.911], [2.461, 0.66, 7.296], [11.137, 3.815, 2.135], [11.685, 0.343, 11.882], [14.168, 8.47, 0.122], [4.729, 7.897, 4.908], [3.105, 2.898, 12.962], [1.629, 6.43, 5.873], [12.04, 14.058, 3.516], [10.341, 8.6, 8.481], [5.336, 13.226, 8.509], [0.669, 4.683, 1.51], [0.206, 10.649, 3.783], [7.218, 10.845, 6.043], [1.402, 3.74, 8.258], [5.847, 7.587, 0.663], [10.934, 10.544, 11.866], [3.401, 9.552, 12.426], [3.273, 3.262, 4.682], [1.705, 7.461, 9.639], [11.503, 12.287, 8.6], [8.202, 7.766, 11.283], [6.105, 5.023, 11.846], [14.153, 11.435, 12.159], [10.684, 10.605, 4.986], [0.693, 0.505, 10.133], [12.558, 6.064, 8.124], [3.482, 13.311, 11.952], [8.65, 0.66, 10.268], [8.175, 3.847, 8.586], [13.867, 13.076, 6.457], [7.567, 10.689, 13.645], [0.566, 0.682, 14.155], [4.672, 2.378, 9.579], [6.738, 1.4, 12.854], [8.803, 12.764, 2.383], [13.502, 3.254, 5.051], [2.096, 11.651, 1.079], [6.491, 3.865, 5.11], [5.338, 10.957, 2.615], [13.647, 9.193, 6.764], [1.622, 0.239, 3.311], [5.367, 0.206, 4.66], [2.703, 5.997, 13.301], [11.76, 2.001, 8.042], [5.048, 5.27, 7.853], [12.906, 7.02, 3.535], [2.694, 8.05, 2.345], [11.925, 11.308, 0.931], [4.905, 9.203, 8.611], [7.895, 11.133, 9.634], [3.357, 11.373, 5.661], [7.984, 1.752, 2.213], [5.328, 4.093, 1.566], [12.219, 6.904, 11.737], [9.891, 7.822, 0.332], [13.327, 3.716, 11.29], [8.521, 0.259, 6.662], [10.227, 4.476, 5.405], [1.862, 11.237, 9.151]]}}, "structure_relaxed_by_dft": {"cubic_cell_side_angstrom": 14.263, "positions_angstrom": {"Ge": [[14.152, 10.817, 1.504], [0.493, 7.085, 1.949], [3.263, 0.878, 5.132], [7.688, 8.187, 13.639], [2.142, 11.754, 13.007], [13.231, 4.647, 3.093], [10.165, 10.502, 9.888], [0.786, 6.028, 8.125], [14.043, 14.077, 12.231], [5.276, 11.268, 7.251], [9.75, 5.566, 3.32], [6.291, 9.515, 4.322], [2.168, 8.258, 13.907], [11.018, 12.099, 3.225], [6.182, 1.976, 0.962], [7.807, 3.87, 3.095], [12.175, 2.762, 13.321], [11.355, 5.081, 10.46], [2.287, 9.159, 7.765], [2.967, 0.79, 13.765], [5.267, 2.877, 11.835], [4.48, 5.553, 13.924], [2.07, 12.543, 7.332], [3.732, 4.767, 9.898], [14.205, 13.066, 4.242], [8.266, 5.0, 6.591], [5.555, 7.441, 7.116], [12.908, 8.471, 9.264], [12.431, 11.158, 6.888], [7.712, 10.668, 1.899], [6.335, 1.659, 6.569], [11.453, 5.514, 0.018], [9.319, 1.891, 8.259], [10.514, 8.161, 12.375], [1.406, 4.056, 5.847], [12.815, 1.747, 10.066], [8.163, 12.847, 8.375]], "Se": [[7.909, 7.346, 6.787], [4.313, 0.487, 1.458], [8.286, 8.772, 3.224], [10.063, 3.991, 12.889], [2.613, 0.592, 7.405], [11.197, 3.772, 2.22], [11.711, 0.522, 11.908], [14.024, 8.703, 0.16], [4.652, 7.924, 4.935], [3.13, 2.966, 12.949], [1.566, 6.414, 5.868], [12.193, 14.137, 3.595], [10.438, 8.517, 8.714], [5.612, 13.14, 8.573], [0.604, 4.811, 1.329], [0.185, 10.693, 3.862], [7.251, 10.852, 6.036], [1.339, 3.69, 8.227], [5.678, 7.668, 0.386], [11.198, 10.379, 12.058], [3.223, 9.748, 12.416], [3.312, 3.226, 4.762], [1.788, 7.502, 9.636], [11.529, 12.209, 8.832], [8.403, 7.574, 11.443], [5.781, 5.211, 11.789], [14.148, 11.709, 12.247], [10.78, 10.749, 5.172], [0.605, 0.55, 10.128], [12.694, 6.147, 8.255], [3.415, 13.488, 12.012], [8.688, 0.479, 9.996], [8.306, 3.996, 8.744], [13.962, 13.125, 6.629], [7.938, 10.57, 13.82], [0.584, 0.834, 14.227], [4.762, 2.398, 9.644], [6.864, 1.568, 12.973], [8.812, 12.692, 2.592], [13.608, 3.233, 4.953], [1.998, 11.832, 1.101], [6.569, 4.025, 5.19], [5.446, 10.926, 2.6], [13.738, 9.247, 6.886], [1.685, 0.159, 3.453], [5.472, 0.306, 4.621], [2.052, 6.229, 12.886], [11.76, 2.136, 8.018], [4.935, 5.297, 7.778], [13.028, 7.025, 3.546], [2.675, 8.073, 2.015], [11.888, 11.381, 1.09], [4.915, 9.242, 8.613], [7.987, 11.188, 10.229], [3.381, 11.431, 5.707], [8.118, 1.604, 2.29], [5.815, 4.207, 1.698], [12.413, 6.864, 11.884], [9.934, 7.629, 0.436], [13.434, 3.758, 11.205], [8.725, 1.049, 6.141], [10.373, 4.836, 5.603], [1.922, 11.228, 9.227]]}}, "run_times": ["melt and quench on a learned NEP in LAMMPS, and an anneal on PET-MAD-S 1.6, 6 runs (100 atoms): 695 to 2,226 s each on 4 vCPUs (AMD EPYC, Intel Xeon).", "r²SCAN+rVV10 relaxation in VASP, 6 runs (100 atoms): 314 to 1,450 s each on 16 vCPUs (AMD EPYC, Intel Xeon).", "r²SCAN response to a field in VASP, 4 runs (100 atoms): 1,008 to 1,135 s each on 16 vCPUs (Intel Xeon).", "r²SCAN+rVV10 force constants in VASP, 4 runs (100 atoms): 441 to 494 s each on 16 vCPUs (AMD EPYC, Intel Xeon).", "r²SCAN+rVV10 elastic constants in VASP, 6 runs (100 atoms): 695 to 1,020 s each on 16 vCPUs (AMD EPYC, Intel Xeon).", "HSE06 levels in VASP, 4 runs (100 atoms): 159 to 249 s each on 16 vCPUs (AMD EPYC, Intel Xeon).", "r²SCAN optical spectrum in VASP, 4 runs (100 atoms): 367 to 663 s each on 16 vCPUs (AMD EPYC, Intel Xeon)."]}